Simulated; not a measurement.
{"formula": "CaBe(PO4)F", "space_group": "P2_1/c", "property": "spin–orbit splittings at the band edges", "method": {"name": "r²SCAN with spin–orbit coupling", "program": "dft", "known_error": "In our tests on 11 semiconductors with no atom heavier than tellurium, r²SCAN's split-off energies were typically 5% under the measured ones (in Carrier and Wei, arXiv:cond-mat/0403409), while its gaps are usually too narrow, and its spin splittings have had only one test against measurement (Sakano et al., arXiv:1205.3005)."}, "notes": ["The bands, and so the gap, were made self-consistent with spin–orbit coupling, with no atom moved.", "The crystal has an inversion, which with time reversal keeps every level twofold, so no band's spins are split.", "Coordinates of k are in the reciprocal axes of the conventional cell.", "The remaining notes are on the crystal's structure and ground state.", "The gap in r²SCAN is typically 20 to 30% too narrow, by our tests."], "values": {"r²SCAN_gap_without_the_coupling_eV": 6.93, "r²SCAN_gap_with_the_coupling_eV": 6.93, "valence_top_at": "zone-boundary point k = (0.5, 0, 0)", "conduction_bottom_at": "Γ", "valence_spin_splitting_meV": 0, "valence_spin_splitting_coefficient_α_eV_Å": 0, "conduction_spin_splitting_meV": 0, "conduction_spin_splitting_coefficient_α_eV_Å": 0}, "structure": {"cell": {"a": 4.741, "b": 7.668, "c": 9.728, "beta": 91.18}, "sites": [["Ca", "4e", 0.0041, 0.1113, 0.1704], ["Be", "4e", 0.4552, 0.0864, 0.6618], ["P", "4e", 0.4757, 0.7293, 0.5813], ["O", "4e", 0.2464, 0.601, 0.5395], ["O", "4e", 0.3179, 0.1546, 0.8067], ["O", "4e", 0.3394, 0.6079, 0.1464], ["O", "4e", 0.348, 0.2178, 0.5434], ["F", "4e", 0.2158, 0.5937, 0.8255]], "relaxed_in": "r²SCAN", "starting_structure": "a calculated one from the Materials Project"}, "ground_state": {"method": "r²SCAN", "program": "dft", "energy_above_hull_meV_per_atom": 0, "magnetic_order": "none"}, "notes_on_the_results": {"notes": ["Without the coupling, neither edge is a threefold level that lies clear of the other bands, so no split-off energy is given."]}, "run_times": {"this_property": ["r²SCAN+SOC single point with band energies (32 atoms, 36 k-points, with a search for the band edges over many further k-points): 28 s on 16 vCPUs (AMD EPYC)."]}}